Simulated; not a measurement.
{"title": "Bi dissolved in V₂N", "series": ["Bi in conducting nitrides, on a metal's site", "Bi in conducting nitrides, on a non-metal's site", "Guests in V₂N, on the N site", "Guests in V₂N, on the V site"], "method": "Plane-wave PAW DFT in our DFT code, in a neutral periodic cell of the ideal crystal, of fixed size, at 0 K, with no zero-point energy or spin–orbit coupling. The learned potentials PET-MAD-S 1.6 and PET-OMat-S 1.0 proposed starting structures, and give none of the values. r²SCAN relaxed them with quicker settings: a 2×2×2 k-mesh, a smearing of 0.2 eV, coarser grids, larger cores for a host's late metals, and plane waves that fade out around 390 eV. r²SCAN's energies are single points at those structures, on a 6×6×6 mesh (interpolated from a coarser one) with that cutoff at 510 eV and a search for lower electronic and magnetic states, and are extrapolated from a smearing of 0.1 eV to none. PBEsol, RPBE and optB86b-vdW gave single points on the coarse mesh, with spin only where r²SCAN has moments and with those structures stretched to each one's own lattice, and take r²SCAN's correction for the mesh.", "definitions": "A solution energy is that of putting one guest atom in the crystal, and is positive where that costs energy. The guest comes from rhombohedral Bi. A removed host atom goes to a reservoir at either of two limits. Each is where the host meets that pure element (body-centred cubic V; N₂ gas) or, if that comes first, where the other element's vacancies cost nothing. Each method has its own limits, which are named as in r²SCAN. These are outer bounds, which ignore antisites, the host's other compounds and any that the guest would form. A relaxation volume is by how much the defect would swell the crystal at a fixed shape (which the bulk modulus also assumes), from the cell's pressure. The strain energy is roughly what that swelling would take off the solution energy, and hasn't been taken off. A route's highest saddle includes the making of any vacancy, and so is its activation energy in equilibrium, along its easiest direction. Routes and sites that aren't listed aren't compared, and may be lower.", "known_errors": "These solution energies haven't been checked against measurements. In compounds, activation energies were on average 51% off the measured ones, and 9 of 10 were too high. That misses our mark for the values. In tests, a final mesh 1.6 times as dense moved 9 solution energies by 0.03 eV on average (0.9% of their size, and 0.06 eV at most). Cells of twice the size moved 15 solution energies by 0.05 eV on average (1.4% of their size, and 0.19 eV at most). VASP in our DFT code's place moved 9 solution energies by 0.01 eV on average (0.3% of their size, and 0.03 eV at most).", "doubts": ["Some of these results are doubtful; see the notes after them."], "host": {"name": "V₂N", "structure": "ε-Fe₂N type, a hexagonal metal with half its octahedral holes filled", "space_group": "P-31m (162)", "r²SCAN lattice constants, Å": [4.876, 4.876, 4.515], "r²SCAN bulk modulus, GPa": 287, "supercell": "108 sites, at least 10.75 Å from their images", "formation energy, eV per atom": {"r²SCAN": -1.1, "PBEsol": -1.12, "RPBE": -0.85, "optB86b-vdW": -1.1}, "r²SCAN mean Bader charges, e": {"V": 0.89, "N": -1.79}, "r²SCAN chemical potentials, in eV from the pure elements'": {"V-rich": {"V": 0.0, "N": -3.29}, "N-rich": {"V": -1.64, "N": 0.0}}}, "sites": {"on the V site": {"solution energy, eV": {"against pure V": {"r²SCAN": 6.85, "PBEsol": 6.51, "RPBE": 6.36, "optB86b-vdW": 6.47}, "V-rich": {"r²SCAN": 6.85, "PBEsol": 6.51, "RPBE": 6.36, "optB86b-vdW": 6.47}, "N-rich": {"r²SCAN": 5.21, "PBEsol": 4.82, "RPBE": 5.09, "optB86b-vdW": 4.83}}, "agreement": "r²SCAN, PBEsol, RPBE and optB86b-vdW put its value against pure V from 6.36 to 6.85 eV, a spread of 7% of r²SCAN's value.", "in r²SCAN": {"guest's nearest atoms' distances, Å": {"N": [2.25, 2.34, 2.34], "V": [2.7, 2.75, 2.75, 2.86, 2.86, 2.89, 2.89, 2.89, 2.89]}, "guest's Bader charge, e": 0.01, "guest's Bader volume, Å³": 19.5, "guest's moment, μB": 0.0, "relaxation volume, Å³": 12.9, "those distances in the perfect crystal, Å": {"N": [1.98, 1.98, 1.98]}, "guest's distance from the site, Å": 0.13, "largest move of a host atom, Å": 0.35, "strain energy of the fixed cell, eV": 0.13, "atoms around the guest (x y z from it, Å)": "N -0.95 1.65 1.20; N -0.91 -1.60 -1.44; N 1.84 -0.01 -1.44; V 0.83 -1.43 2.14; V -1.67 0.05 2.18; V 0.79 1.47 2.18; V -0.02 -2.86 -0.16; V 2.49 -1.41 -0.17; V -2.50 1.44 -0.06; V 0.01 2.89 -0.06; V 2.51 1.42 -0.19; V -2.49 -1.46 -0.19; V -1.63 -0.07 -2.45; V 0.88 1.37 -2.45; V 0.84 -1.45 -2.44; N 1.62 -2.81 0.97; N -3.24 0.01 -1.27; N 1.61 2.81 -1.27"}}, "on the N site": {"solution energy, eV": {"against pure N": {"r²SCAN": 11.0, "PBEsol": 11.01, "RPBE": 10.12, "optB86b-vdW": 10.75}, "V-rich": {"r²SCAN": 7.72, "PBEsol": 7.64, "RPBE": 7.57, "optB86b-vdW": 7.47}, "N-rich": {"r²SCAN": 11.0, "PBEsol": 11.01, "RPBE": 10.12, "optB86b-vdW": 10.75}}, "agreement": "r²SCAN, PBEsol, RPBE and optB86b-vdW put its value against pure N from 10.12 to 11.01 eV, a spread of 8% of r²SCAN's value.", "in r²SCAN": {"guest's nearest atoms' distances, Å": {"V": [2.39, 2.39, 2.39, 2.71, 2.71, 2.71, 2.9, 2.9, 2.9]}, "guest's Bader charge, e": -1.05, "guest's Bader volume, Å³": 22.0, "guest's moment, μB": 0.0, "relaxation volume, Å³": 21.8, "those distances in the perfect crystal, Å": {"V": [1.98, 1.98, 1.98, 1.98, 1.98, 1.98]}, "guest's distance from the site, Å": 1.02, "largest move of a host atom, Å": 0.77, "strain energy of the fixed cell, eV": 0.38, "atoms around the guest (x y z from it, Å)": "V -2.39 0.00 0.06; V 1.20 2.07 0.06; V 1.20 -2.07 0.06; V -0.83 -1.45 2.14; V 1.67 0.00 2.14; V -0.83 1.45 2.14; V -0.84 1.46 -2.36; V -0.84 -1.46 -2.36; V 1.69 0.00 -2.36; N -2.52 1.46 -1.26; N -2.52 -1.46 -1.26; N 2.52 1.46 -1.26; N 0.00 2.91 -1.26; N 2.52 -1.46 -1.26; N 0.00 -2.91 -1.26; V -1.61 2.79 -0.10; V 3.22 0.00 -0.10; V -1.61 -2.79 -0.10; N 0.00 0.00 -3.44", "each Wyckoff site's energy over the lowest, with the quicker settings, eV": [["1a", 0.0], ["2d", 0.02]]}}}, "compared": {"V-rich": {"lowest of these sites": {"r²SCAN": "V site", "PBEsol": "V site", "RPBE": "V site", "optB86b-vdW": "V site"}, "each route's highest saddle over the guest on its lowest site, or in a pair with a vacancy where that lies lower, eV": {"by V vacancies": {"r²SCAN": 3.15, "PBEsol": 3.25, "RPBE": 3.05, "optB86b-vdW": 3.14}}, "such a pair's depth under the lowest site, with its vacancy paid for and with no clusters, eV": {"on V sites": {"r²SCAN": 0.34, "PBEsol": 0.1, "RPBE": 0.33, "optB86b-vdW": 0.2}}}, "N-rich": {"lowest of these sites": {"r²SCAN": "V site", "PBEsol": "V site", "RPBE": "V site", "optB86b-vdW": "V site"}, "each route's highest saddle over the guest on its lowest site, or in a pair with a vacancy where that lies lower, eV": {"by V vacancies": {"r²SCAN": 3.15, "PBEsol": 3.25, "RPBE": 3.05, "optB86b-vdW": 3.14}}, "such a pair's depth under the lowest site, with its vacancy paid for and with no clusters, eV": {"on V sites": {"r²SCAN": 1.99, "PBEsol": 1.79, "RPBE": 1.6, "optB86b-vdW": 1.84}}}}, "notes_on_the_results": {"doubts": ["The route by V vacancies has doubts, which its own record lists."]}, "run_times": ["r²SCAN relaxation of the perfect supercell, in our DFT code (108 atoms): 55 s on 16 vCPUs (AMD EPYC).", "r²SCAN single points at the full cutoff, on the fine mesh with a search for lower electronic states, and on the coarse mesh, in our DFT code (108 atoms): 657 s on 16 vCPUs (AMD EPYC).", "single points in PBEsol, RPBE, optB86b-vdW, in our DFT code (108 atoms): 103 s on 8 vCPUs (AMD EPYC).", "relaxations of a reference crystal or molecule in each functional, in our DFT code, 8 runs (1 to 9 atoms): 8 to 62 s each on 8 vCPUs (AMD EPYC).", "a search for single sites' forms with the learned potential PET-MAD-S 1.6, which only proposes structures, 2 runs (108 atoms): 86 to 195 s each on 4 vCPUs (AMD EPYC).", "r²SCAN relaxations of one site, in our DFT code, 2 runs (108 atoms): 92 to 387 s each on 8 vCPUs (AMD EPYC 9755).", "r²SCAN single points at the full cutoff, on the fine mesh with a search for lower electronic states, and on the coarse mesh, in our DFT code, 2 runs (108 atoms): 37 to 47 s each on one H100.", "single points in PBEsol, RPBE, optB86b-vdW, in our DFT code, 2 runs (108 atoms): 12 to 14 s each on one H100."]}